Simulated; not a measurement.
{"subject": "Diffusion of one Ru adatom on two layers of pseudomorphic Nb on W(110)", "series": ["Adatoms on two layers of pseudomorphic Nb on W(110), in which the adatom changes", "Ru adatoms on W(110), with a pseudomorphic cap beneath them, in which the cap changes"], "substrate": "The cell has Nb₃₂W₄₈ and one adatom, in 10.95 × 10.95 Å at 109°, and is 24.4 Å high. It was cut from the bcc crystal (a = 3.162 Å in r²SCAN+rVV10), with close-packed rows along x, and its lowest 32 atoms are held. The added element's arrangement is a chosen model, begun on the sites that continue the metal's own stacking, and wasn't compared with others, such as mixed, clustered or misfitted ones. The clean slab was relaxed in each semilocal method, also from one random shake, which found nothing lower by over 0.02 eV. No other reconstruction was tried, whatever the real face does.", "method": {"r²SCAN+rVV10": "Plane-wave PAW in the DFT code, with a cutoff of 450 eV (the middle of a smooth one), 3 × 3 k-points centred on Γ, Gaussian smearing of 0.15 eV extrapolated to zero, and a dipole correction. Sites and saddles were run without spin, unless a test of each found a lower magnetic state. Each site and saddle is converged to 0.03 eV/Å on DFT's own forces, and each saddle's DFT curvature along its path is negative or nearly zero, unless a doubt says otherwise. Forces had an SCF tolerance of 1e-6 eV an atom, which is looser than the default. Each energy had the default, and the program's search for lower electronic states.", "PBEsol": "Converged in the same way at its own lattice constant (-0.2%), with a cutoff of 420 eV. Its points began at r²SCAN+rVV10's, and it had no search of its own for other sites or paths.", "RPBE": "Converged in the same way at its own lattice constant (+1.1%), with a cutoff of 420 eV. Its points began at r²SCAN+rVV10's, and it had no search of its own for other sites or paths.", "search": "The learned potential PET-MAD-S v1.6.0 and then PET-OMAD-S v1.0.0, corrected to this case's 11 r²SCAN+rVV10 points, proposed the structures. From 6 unlike places it found 1 site and traced 2 paths between sites, and 1 exchange with one surface atom, of which DFT followed the lowest if it came within about 0.6 eV of the hops. Every energy here is DFT's, but which sites a saddle joins, and the stability of each point in other directions, rest on that corrected potential. An exchange that DFT didn't follow can still end far below the adatom's lowest site.", "left_out": "The energies have no zero-point or thermal part, and no spin–orbit coupling. The cell is neutral, and the surface has no defects but those named."}, "known_errors": ["No measurement on a strained, capped, alloyed or partly covered metal was compared. Against 87 measured barriers on flat faces, mostly of metals, r²SCAN+rVV10's median error is 26% (0.08 eV), more often too high than too low, which misses our mark of 20%. Between cases that share an adatom or a substrate and differ by over 0.1 eV, it has the right order in 169 of 186 pairs, with a mean error of 47% of the mean difference. The measurements have errors too, and those of different laboratories sometimes differ severalfold. On the 67 that all three have, the median errors are 25% in r²SCAN+rVV10, 26% in PBEsol and 19% in RPBE.", "Against 26 measured adsorption energies of metal atoms, nearly all on metals, r²SCAN+rVV10's median error is 26% (0.53 eV; always guessing the measured median gives 15%), and it binds too strongly in 21. That misses our mark of 10%.", "A harder search from other starts, begun on another potential, was made for 24 random cases of this sort. It changed none of 31 barriers by over 0.03 eV, and 2 more had a value in only one of the searches. Rearranged structures are only met by chance, and it met one over 0.1 eV below the usual search's lowest in 1 of those cases. In one its lowest site was 1.6 eV (20%) higher.", "In 15 random cases on flat metals, two more layers with a finer k-mesh and more vacuum changed barriers by a mean of 0.01 eV (2% of their mean size) and at most 0.03 eV, and adsorption energies by a mean of 0.04 eV (1% or less of their mean size) and at most 0.14 eV. In 1 case the larger cell gave no barrier. In one more the two cells' lowest sites were unlike structures, 2.8 eV apart.", "In 11 random cases on flat metals, a wider cell changed barriers by a mean of 0.01 eV (3% of their mean size) and at most 0.07 eV, and adsorption energies by a mean of 0.04 eV (1% of their mean size) and at most 0.11 eV. In one more the two cells' lowest sites were unlike structures, 1.1 eV apart."], "meanings": "An adsorption energy is from the clean slab and the free atom, and is negative where the atom binds. A barrier for hopping is the highest saddle on the lowest route that was found from the adatom's lowest site to a copy of it, less that site's energy. A structure counts as rearranged, and not as a site, if an atom of the slab has left its place, or if the adatom lies over 2 Å below where it would touch the slab from above (by covalent radii).", "energies_eV": {"barrier for hopping, in the easiest direction": {"r²SCAN+rVV10": 0.386, "PBEsol": 0.42, "RPBE": 0.389}, "adsorption energy": {"r²SCAN+rVV10": -5.848, "PBEsol": -6.811, "RPBE": -5.483}}, "agreement_between_methods": ["The barrier for hopping spans 0.034 eV among these 3 methods, or 9% of their mean size.", "The adsorption energy spans 1.328 eV among these 3 methods, or 22% of their mean size.", "They agree on the sign of each energy that more than one of them gives."], "rates_per_second": {"about": "At 25, 100, 250 and 400 °C, for crossing one copy of that saddle from the site that its barrier counts from, by transition-state theory with no tunnelling or recrossing. Every method takes r²SCAN+rVV10's prefactors, which treat the adatom alone, on a held slab, as a quantum harmonic oscillator. The prefactors haven't been checked against measurements, and an error of 0.1 eV in a barrier changes a rate 49-fold at 25 °C and 5.6-fold at 400 °C.", "hopping, in the easiest direction": {"prefactor": "1.4e12, 1.4e12, 1.4e12, 1.4e12 (from vibrations of 1.3, 3.7 and 6.6 THz at the site, and 3.6 and 6.7 THz across the saddle)", "r²SCAN+rVV10": "4.0e5, 8.3e6, 2.6e8, 1.7e9", "PBEsol": "1.1e5, 2.9e6, 1.2e8, 9.7e8", "RPBE": "3.6e5, 7.5e6, 2.4e8, 1.7e9", "fastest_over_slowest": "3.8, 2.9, 2.1, 1.8"}}, "routes_in_r²SCAN+rVV10": {"barrier for hopping, in the easiest direction": "Routes of this height span the whole plane. On the corrected potential one of them has 1 move, of 2.7 Å, and advances by (2.7, 0.0) Å."}, "sites_and_saddles_in_r²SCAN+rVV10": {"lowest site": {"place": "a long bridge (the lattice's own site)", "nearest_neighbours_A": "2 Nb at 2.40, 1 Nb at 2.80, 1 Nb at 2.81", "height_over_the_clean_slab's_outermost_atom_A": 1.75, "most_displaced_atom_of_the_slab": "Nb, by 0.08 Å", "adatom's_Bader_charge_e": -0.88, "adatom's_Hirshfeld_moment_muB": 0.0, "change_in_the_work_function_eV": -0.2, "atoms_around_the_adatom_A": "Ru 0.00 0.00 0.00; Nb 0.92 1.31 -1.78; Nb -0.93 -1.31 -1.78; Nb 1.84 -1.30 -1.67; Nb -1.84 1.30 -1.67; Nb 0.00 0.00 -4.16"}, "saddle of the hop": {"energy_over_the_lowest_site_eV": 0.386, "place": "a short bridge", "nearest_neighbours_A": "2 Nb at 2.35", "height_over_the_clean_slab's_outermost_atom_A": 1.77, "most_displaced_atom_of_the_slab": "Nb, by 0.13 Å", "adatom's_Bader_charge_e": -0.84, "adatom's_Hirshfeld_moment_muB": 0.0, "change_in_the_work_function_eV": -0.2, "adatom's_rough_share_of_the_motion_along_the_path": 0.94, "atoms_around_the_adatom_A": "Ru 0.00 0.00 0.00; Nb -1.47 0.01 -1.83; Nb 1.47 -0.01 -1.83; Nb -0.43 -2.51 -1.68; Nb 0.43 2.51 -1.69; Nb -2.35 2.63 -1.73; Nb 2.36 -2.63 -1.73"}}, "clean_surface": {"work_function_eV": {"r²SCAN+rVV10": 4.84, "PBEsol": 4.75, "RPBE": 4.5}, "top_layer's_d_band_centre_from_the_Fermi_level_eV": {"r²SCAN+rVV10": {"Nb": 0.98}}}, "free_atom": {"moment_muB": {"r²SCAN+rVV10": 4.0, "PBEsol": 4.0, "RPBE": 4.0}}, "run_times": ["r²SCAN+rVV10 relaxation of a bulk metal in the DFT code (1 atoms): 9 s on 8 vCPUs (AMD EPYC).", "r²SCAN+rVV10 relaxation of a clean slab (80 atoms): 554 s on 16 vCPUs (AMD EPYC).", "search for sites and paths on the learned potential PET-MAD-S v1.6.0 (81 atoms): 184 s on 8 vCPUs (AMD EPYC).", "r²SCAN+rVV10 single points that steer the search in the DFT code, 2 runs (81 atoms): 381 to 798 s each on 16 vCPUs (AMD EPYC, AMD EPYC 9755).", "search for sites and paths on the learned potential PET-OMAD-S v1.0.0, corrected to the DFT points so far, 2 runs (81 atoms): 187 to 197 s each on 8 vCPUs (AMD EPYC).", "r²SCAN+rVV10 points that settle a minimum, and its search for lower states, in the DFT code (81 atoms): 1,030 s on 16 vCPUs (AMD EPYC).", "r²SCAN+rVV10 points that settle a saddle, and its search for lower states, in the DFT code (81 atoms): 1,020 s on 16 vCPUs (Intel Xeon).", "r²SCAN+rVV10 single point of a clean slab, with the search for lower states, in the DFT code (80 atoms): 842 s on 16 vCPUs (Intel Xeon 6975P-C).", "r²SCAN+rVV10 states of a free atom in the DFT code (1 atoms): 40 s on 8 vCPUs (AMD EPYC).", "r²SCAN+rVV10 single points for the adatom's vibrations in the DFT code, 2 runs (81 atoms): 274 to 347 s each on 16 vCPUs (AMD EPYC, Intel Xeon).", "PBEsol relaxation of a bulk metal in the DFT code (1 atoms): 8 s on 8 vCPUs (AMD EPYC).", "PBEsol relaxation of a clean slab, 2 runs (80 atoms): 40 to 254 s each on 16 vCPUs (AMD EPYC).", "PBEsol single point of a clean slab, with the search for lower states, in the DFT code (80 atoms): 326 s on 16 vCPUs (AMD EPYC).", "PBEsol states of a free atom in the DFT code (1 atoms): 14 s on 8 vCPUs (AMD EPYC).", "PBEsol points that settle a minimum, and its search for lower states, in the DFT code (81 atoms): 343 s on 16 vCPUs (Intel Xeon).", "PBEsol points that settle a saddle, and its search for lower states, in the DFT code (81 atoms): 350 s on 16 vCPUs (AMD EPYC).", "RPBE relaxation of a bulk metal in the DFT code (1 atoms): 7 s on 8 vCPUs (AMD EPYC).", "RPBE relaxation of a clean slab, 2 runs (80 atoms): 35 to 263 s each on 16 vCPUs (AMD EPYC).", "RPBE single point of a clean slab, with the search for lower states, in the DFT code (80 atoms): 302 s on 16 vCPUs (AMD EPYC).", "RPBE states of a free atom in the DFT code (1 atoms): 16 s on 8 vCPUs (AMD EPYC).", "RPBE points that settle a minimum, and its search for lower states, in the DFT code (81 atoms): 368 s on 16 vCPUs (AMD EPYC).", "RPBE points that settle a saddle, and its search for lower states, in the DFT code (81 atoms): 346 s on 16 vCPUs (AMD EPYC)."]}